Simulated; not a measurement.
{"formula": "Na3Ca2AuO6", "space_group": "C2/m", "property": "effective masses", "method": {"name": "r²SCAN without spin–orbit coupling or phonons, as the bare bands' conductivity masses, averaged over each edge's carriers at 300 K", "program": "The DFT code and BoltzTraP2 26.3.1"}, "notes": ["A carrier's mass is the harmonic mean over directions.", "The distance to the next band is the least at one k-point, among the states within 0.1 eV of the edge.", "Spin–orbit coupling on its heavy atoms can change the masses markedly.", "Coordinates of k are in the reciprocal axes of the conventional cell.", "The remaining notes are on the crystal's structure and ground state.", "In our tests on compounds of Rh, Ir, Pd, Pt or Au with oxygen or a halogen, the gap in r²SCAN was typically 30 to 50% narrower than HSE06's, which may itself be too wide."], "caution": "Some of these results are doubtful; see the notes after them.", "values": {"electron_mass_mₑ": 1.8, "electron_masses_by_direction_mₑ": {"at 6° from [101]": 0.93, "along b": 2.2, "at 7° from [10−1]": 11}, "electron_density_of_states_mass_mₑ": 3.5, "effective_density_of_conduction_states_at_300_K_per_cm3": 1.7e+20, "conduction_bottom_at": "near k = (0.19, 1, 0.35)", "distance_to_the_next_conduction_band_eV": 0.19, "hole_mass_mₑ": 3.4, "hole_masses_by_direction_mₑ": {"at 3° from c": 2.0, "at 3° from the normal to the bc plane": 3.1, "along b": 16}, "hole_density_of_states_mass_mₑ": 5.9, "effective_density_of_valence_states_at_300_K_per_cm3": 3.6e+20, "valence_top_at": "zone-boundary point k = (0.5, 0.5, −0.5)", "distance_to_the_next_valence_band_eV": 0.16}, "structure": {"cell": {"a": 5.703, "b": 9.881, "c": 5.781, "beta": 109.22}, "sites": [["Na", "2a", 0, 0, 0], ["Na", "4g", 0, 0.3431, 0], ["Ca", "4h", 0, 0.1673, 0.5], ["Au", "2d", 0, 0.5, 0.5], ["O", "4i", 0.2731, 0, 0.7104], ["O", "8j", 0.2195, 0.3525, 0.718]], "relaxed_in": "r²SCAN", "starting_structure": "a calculated one from the Alexandria database"}, "ground_state": {"method": "r²SCAN", "program": "dft", "energy_above_hull_meV_per_atom": 0, "magnetic_order": "none"}, "notes_on_the_results": {"notes": ["HSE06 puts the conduction bottom at zone-boundary point k = (0, 1, 0.5), so the electrons' masses may differ from these."], "on_the_method": {"known_error": "We have no test on bands as narrow as its holes', whose masses depend strongly on the functional, and whose real carriers often hop as small polarons."}}, "run_times": {"this_property": ["r²SCAN single point with band energies, 5 runs (12 atoms, 4×4×4 k-mesh): from 5 s (bands at 290 k-points) to 20 s (bands at 320 k-points) on 16 vCPUs, summing to 55 s.", "r²SCAN single point with band energies (12 atoms, 4×4×4 k-mesh, bands at 1 k-point): 8 s on 4 vCPUs (Intel Xeon).", "BoltzTraP2, band interpolation and Boltzmann transport (12 atoms, 6 bands, 623 irreducible k-points): 9 s on 4 vCPUs (AMD EPYC).", "Together these used 16 vCPU-minutes."]}}